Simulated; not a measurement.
{"formula": "Sr2GeSe2S2", "space_group": "Ama2", "property": "lattice thermal conductivity", "of": {"temperature_K": 600}, "method": {"name": "the phonons' Boltzmann equation with three-phonon, four-phonon and isotope scattering, and wave-like tunnelling between branches, on forces from r²SCAN+rVV10", "program": "The DFT code, phono3py 4.13 and FourPhonon 1.3, with our own scripts for the force constants", "known_error": "In our test of r²SCAN near 300 K on 7 crystals with such strongly damped phonons, it was typically a factor of 1.4 from the measured value, and mostly too low."}, "notes": ["Se and S are ordered here on sites with like surroundings, over which a real sample may mix them at random. The conductivity is the ordered model's. Scattering by disorder is left out, so the disordered alloy's may be several times lower, above all where it mixes unlike masses.", "The conductivity is a mean over directions, for the perfect lattice as it is at 0 K, whether or not that survives to this temperature.", "The force constants were fitted to the forces in 100 randomly displaced supercells, with Born charges found by perturbation theory with r²SCAN.", "The strongest bonds set the cubic forces' share, which says little of a loosely held atom.", "The carriers' medians are weighted by the heat that each mode carries, and that of the free path needn't be the product of the other two. These medians follow whichever modes still carry the heat, so more scattering can raise them.", "Branches are counted from the lowest at each wavevector.", "The phonons' mesh has 630 wavevectors, and a listed mode's share of the heat is that of all its equivalent wavevectors together. The modes nearest Γ also stand for the longer waves that the mesh misses, so their shares, and those of the lowest frequencies, depend on the mesh.", "Tunnelling between branches is in the conductivity, and is left out of the shares of the heat and of the medians.", "An element's sites are numbered in the order in which the structure lists them.", "Wavevectors q are in the reciprocal axes of the conventional cell.", "The remaining notes are on the crystal's structure and ground state.", "The gap in r²SCAN+rVV10 is typically 20 to 30% too narrow, by our tests."], "caution": "Some of these results are doubtful; see the notes after them.", "structure": {"cell": {"a": 10.034, "b": 10.278, "c": 7.245}, "sites": [["Sr", "4a", 0, 0, 0], ["Sr", "4b", 0.25, 0.1815, 0.4553], ["Ge", "4b", 0.25, 0.2818, 0.9604], ["Se", "8c", 0.0583, 0.2917, 0.1479], ["S", "4b", 0.25, 0.0867, 0.8275], ["S", "4b", 0.25, 0.4295, 0.7341]], "relaxed_in": "r²SCAN+rVV10", "starting_structure": "a calculated one, made by putting other elements into a structure from the Materials Project or the Crystallography Open Database and relaxing it with the learned potential PET-OMat"}, "values": {"conductivity_W_per_m_K": 0.63, "conductivity_by_axis_W_per_m_K": {"a": 0.65, "b": 0.6, "c": 0.65}, "isotopically_pure_conductivity_W_per_m_K": 0.64, "conductivity_in_100_nm_grains_W_per_m_K": 0.56, "conductivity_by_axis_within_one_100_nm_grain_W_per_m_K": {"a": 0.56, "b": 0.53, "c": 0.58}, "frequency_below_which_heat_is_carried_in_100_nm_grains_cm-1": {"50%": 38, "90%": 114}, "percent_of_heat_by_the_lowest_three_branches_in_100_nm_grains": 67, "lattice_thermal_diffusivity_mm2_per_s": 0.41, "isochoric_heat_capacity_MJ_per_m3_K": 1.53, "heat_carriers": {"median_free_path_nm": 11, "median_speed_km_per_s": 2.1, "median_lifetime_ps": 4.8, "percent_of_heat_capacity_that_carries_half_the_heat": 0.53}, "frequency_below_which_heat_is_carried_cm-1": {"50%": 32, "90%": 101}, "percent_of_heat_by_frequency_cm-1": {"0 to 20": 22, "20 to 40": 39, "40 to 60": 16, "60 to 80": 8, "80 to 100": 5, "100 to 120": 3, "120 to 140": 2, "140 to 160": 1, "over 160": 4}, "percent_of_heat_by_branch": {"1": 20, "2": 26, "3": 26, "4": 3, "5": 3, "6": 2, "7 to 42": 20}, "modes_that_carry_the_most_heat": [{"branch": 3, "at": "q = (0, 0, 1/9)", "equivalent_wavevectors": 2, "frequency_cm-1": 23, "speed_km_per_s": 4.3, "lifetime_ps": 12, "percent_of_heat": 3.0}, {"branch": 3, "at": "q = (1/7, 0, 1/9)", "equivalent_wavevectors": 4, "frequency_cm-1": 30, "speed_km_per_s": 4.1, "lifetime_ps": 7.8, "percent_of_heat": 2.9}, {"branch": 3, "at": "q = (1/7, 1/5, 1/9)", "equivalent_wavevectors": 8, "frequency_cm-1": 38, "speed_km_per_s": 3.6, "lifetime_ps": 4.8, "percent_of_heat": 2.9}, {"branch": 1, "at": "q = (1/7, 0, 0)", "equivalent_wavevectors": 2, "frequency_cm-1": 11, "speed_km_per_s": 2.2, "lifetime_ps": 49, "percent_of_heat": 2.8}, {"branch": 3, "at": "q = (1/7, 1/5, 0)", "equivalent_wavevectors": 4, "frequency_cm-1": 30, "speed_km_per_s": 3.6, "lifetime_ps": 8.1, "percent_of_heat": 2.7}, {"branch": 2, "at": "q = (0, 1/5, 0)", "equivalent_wavevectors": 2, "frequency_cm-1": 15, "speed_km_per_s": 2.2, "lifetime_ps": 31, "percent_of_heat": 2.6}, {"branch": 2, "at": "q = (1/7, 0, 0)", "equivalent_wavevectors": 2, "frequency_cm-1": 12, "speed_km_per_s": 2.5, "lifetime_ps": 34, "percent_of_heat": 2.4}, {"branch": 3, "at": "q = (0, 1/5, 1/9)", "equivalent_wavevectors": 4, "frequency_cm-1": 32, "speed_km_per_s": 3.7, "lifetime_ps": 6.3, "percent_of_heat": 2.3}], "heat_capacity_weighted_anharmonic_linewidth_percent_of_frequency": 5.6, "cubic_forces_at_classical_thermal_displacements_percent_of_harmonic": 26, "four_phonon_percent_of_heat_carrying_phonons_scattering": 15, "tunnelling_percent_of_conductivity": 27}, "ground_state": {"method": "r²SCAN+rVV10", "program": "dft", "energy_above_hull_meV_per_atom": 0, "magnetic_order": "none"}, "notes_on_the_results": {"notes": ["The conductivity would be 14% higher without four-phonon scattering, and unchanged in the relaxation-time approximation.", "Our own correction for the longest sound waves, which phono3py's mesh samples poorly, gives 11% of the conductivity.", "The grains' walls are taken to scatter every phonon. The conductivity in grains includes 0.17 W/(m K) of tunnelling, which was calculated again with the walls' scattering added to the modes' widths. The values by axis within one grain include tunnelling.", "Tunnelling isn't calculated again for the mean values without four-phonon scattering and with one isotope of each element, but is held at 0.17 W/(m K).", "By the fitted force constants, the lowest optical mode at Γ is 55 cm⁻¹, with 48% of its kinetic energy on Sr (33% on Sr2 and 16% on Sr1) and 44% on Se; and the lowest mode of the waves that double the cell, at q = (1/2, 0, 0), is 36 cm⁻¹, moving the atoms mostly along b, with 39% of its kinetic energy on Se, 35% on Sr (18% on Sr1 and 17% on Sr2), 14% on Ge and 12% on S. Under 40 cm⁻¹ the fit can be off by tens of cm⁻¹, and can hide a weak instability. A mode can be low because its atoms are heavy, so these shares needn't show which atom is held most loosely.", "At 600 K its phonons are strongly damped. Heat then also shifts their frequencies, which is left out, and can change the value by a third or more.", "A separate calculation of its harmonic spectrum, by frozen waves, found no imaginary mode at its own wavevectors."]}, "run_times": {"this_property": ["Drawing of randomly displaced supercells: 2 s on 4 vCPUs (AMD EPYC).", "r²SCAN+rVV10 single point, 104 runs: from 9 s (42 atoms, 6 k-points) to 38 s (70 atoms, 12 k-points) on 16 vCPUs (AMD EPYC), summing to 30 min.", "r²SCAN DFPT permittivity and Born charges with their ground state (14 atoms, 48 k-points, further k-points of its own for the field's response): 27 s on 16 vCPUs (AMD EPYC).", "phono3py and FourPhonon, phonon Boltzmann transport with three-phonon scattering and randomly sampled four-phonon processes, after a fit of force constants to given forces (14 atoms, 630 three-phonon q-points): 4.0 min on 16 vCPUs (Intel Xeon).", "Together these used 9.2 vCPU-hours."]}}